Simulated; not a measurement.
{"formula": "Ag(AsF6)F", "space_group": "Imma", "property": "relaxed structure and formation energy", "method": {"name": "r²SCAN", "program": "dft", "known_error": "On oxides and halides in our tests, it missed measured formation enthalpies by 0.07 eV per atom and volumes by 1% on average. Its competing phases and elements may have used one too. Put on one zero, their energies agreed within 0.13 meV per atom in nine of ten, but about one magnetic run in fifty ended in another state."}, "notes": ["A learned potential took the relaxation's first steps, and DFT finished it. No distortion of lower symmetry was looked for, except any that an order of spins or orbitals brings, so the crystal may be unstable against one.", "The hull is built from a list of measured and predicted phases of these elements, in the same method. Most of those were relaxed by a learned potential and then loosely by DFT, which in a few left the potential's cell as it was.", "In our tests the cohesive energies of 22 transition metals missed by 0.4 eV per atom on average, and a compound carries its elements' errors in proportion.", "A label such as F1 counts that element's sites, in the structure's order.", "The formation energy is relative to fcc Ag, black As (not its usual form) and F₂ molecules.", "r²SCAN can choose the wrong magnetic order, or give one to a crystal that really has none."], "caution": "Some of these results are doubtful; see the notes after them.", "structure": {"cell": {"a": 7.554, "b": 11.202, "c": 6.528}, "sites": [["Ag", "4c", 0.25, 0.25, 0.25], ["As", "4a", 0, 0, 0], ["F", "4e", 0, 0.25, 0.3576], ["F", "8h", 0, 0.0011, 0.262], ["F", "16j", 0.1646, 0.1112, 0.9983]], "relaxed_in": "r²SCAN", "before_relaxation": {"source": "a guess, made by putting other elements into another crystal's structure, and relaxing or resizing it with learned potentials", "space_group": "Imma", "cell": {"a": 7.58, "b": 11.027, "c": 6.861}, "sites": [["Ag", "4c", 0.25, 0.25, 0.25], ["As", "4a", 0, 0, 0], ["F", "4e", 0, 0.25, 0.343], ["F", "8h", 0, 0.0004, 0.2498], ["F", "16j", 0.1646, 0.1129, 0.9997]]}}, "values": {"formation_energy_eV_per_atom": -1.968, "energy_above_hull_meV_per_atom": 0, "cohesive_energy_eV_per_atom": 3.29, "band_gap_eV": 1.15, "gap_is_direct": true, "least_direct_gap_eV": 1.15, "density_g_per_cm3": 3.8, "volume_Å3_per_atom": 15.34, "magnetic_order": "antiferromagnetic", "kind_of_order_is_decided_in_this_method": true, "net_moment_μB_per_formula_unit": 0.0, "dimensions_of_bonding": 3, "is_polar": false, "nearest_neighbours_Å": {"As–F": 1.71, "Ag–F": 2.01}, "neighbours": {"Ag": "6 F (2 at 2.01 and 4 at 2.35 Å, the nearest two 180° apart) [AgF₆ octahedron, uneven bonds, angles 83 to 97°]", "As": "6 F (2 at 1.71 and 4 at 1.76 Å) [AsF₆ octahedron]", "F1": "2 Ag at 2.01 Å (139° apart)", "F2": "1 As at 1.71 Å", "F3": "1 As at 1.76 Å and 1 Ag at 2.35 Å (As–F–Ag 131°)"}, "shortest_distances_of_other_pairs_Å": {"Ag–Ag": 3.78}, "lowest_mixture_of_other_formulas": [{"formula": "Ag(AsF6)2", "space_group": "P-1", "share_of_atoms": 0.833, "formation_energy_eV_per_atom": -2.079, "structure_is_by_analogy": true}, {"formula": "AgF2", "space_group": "Pbca", "share_of_atoms": 0.167, "formation_energy_eV_per_atom": -1.328, "structure_is_from": "the Materials Project"}], "energy_above_that_mixture_meV_per_atom": -14}, "measured": ["Measured on AgAsF7 (Pnma): volume 14.52 Å³/atom (diffraction).", "Measured on AgAsF7 (Pnma): volume 14.36 Å³/atom (diffraction)."], "notes_on_the_results": {"notes": ["Through its 6 F, Ag shares corners with 2 Ag (Ag–F–Ag 139°) and 4 As. Through its 6 F, As shares corners with 4 Ag.", "Another structure of this formula, a measured one (COD 1509196) in space group Pnma, lies 2 meV per atom below the crystal, which counts as a tie, and its volume is about 4% smaller.", "The band gap is direct, at the zone-boundary point k = (0.5, 0, 0.5). The valence bands are as high at the zone-boundary point k = (0, 1, 0), to within 0.01 eV. Here k is in the reciprocal axes of the conventional cell.", "Without a U, the gap in r²SCAN of a compound with moments on an open d shell can be several times too narrow."]}, "run_times": {"relaxation_and_ground_state": ["The learned potential PET-MAD, first guess at the structure, which DFT may not use (18 atoms): 11 s on 4 vCPUs (Intel Xeon).", "r²SCAN single point, 7 runs (18 atoms): from 9 s (48 k-points, light settings) to 21 s (72 k-points, spin-polarised, light settings) on 4 vCPUs (AMD EPYC), summing to 1.8 min.", "r²SCAN single point, 15 runs (spin-polarised): from 9 s (18 atoms, 72 k-points, light settings) to 25 s (36 atoms, 64 k-points, light settings) on 16 vCPUs (AMD EPYC), summing to 3.7 min.", "r²SCAN relaxation, 4 runs (spin-polarised): from 18 s (18 atoms, 32 k-points, 10 steps) to 1.8 min (36 atoms, 36 k-points, 9 steps) on 16 vCPUs (AMD EPYC), summing to 2.9 min.", "r²SCAN single point with band energies, 2 runs (18 atoms, 144 k-points, spin-polarised): 26 s (bands at 64 k-points) and 38 s (bands at 102 k-points) on 16 vCPUs (AMD EPYC).", "Together these used 2.2 vCPU-hours."]}}